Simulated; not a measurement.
{"property": "binding energies and charge levels of a defect pair", "host": "wurtzite GaN", "formula": "GaN", "space_group": "P6_3mc", "defect": "Mg on a site of Ga next to an interstitial F", "symbol": "Mg_Ga–F_i", "method": "The defects' values and the gaps are calculated by DFT, and not measured. The main ones are the hybrid HSE06's, with r²SCAN's beside them where those were obtained. The program is the DFT code, a plane-wave PAW code, at 420 eV, with one mean-value k-point in each supercell. In every functional the cell is held at r²SCAN's lattice, and the host's sites and the distances between them are r²SCAN's. At each charge r²SCAN relaxed many starts in the small cell (sites, bonds made or broken, spins and random moves), and the best of those in the main cell. HSE06 then relaxed the best few at the charges that might be stable, with further starts where a carrier might settle on one atom. Charged cells have Kumagai and Oba's correction (Phys. Rev. B 89, 195205), by our own code, with the static permittivity. Band edges are the perfect crystal's in the same functional, a hybrid's from a coarse mesh plus r²SCAN's change to a fine one, and they aren't shifted to the measured gap. As a check of the size, r²SCAN's lowest structures were relaxed again in the large cell. There is no spin–orbit coupling, dispersion term or vibrational energy. Each run's spin is collinear and fixed. Open shells with no net spin were tried only on dangling bonds in a covalent crystal, or where some moments had turned over by themselves. Holes on separate anions were mostly tried only with parallel spins, so their net spin is undecided.", "known_error": "Against 60 measured levels of pairs, most of them in Si and none a deep one in an oxide, this method's HSE06 missed by 0.09 eV on average and by at most 0.42, so close levels or spins may be in the wrong order, and 14 of the 60 came out metastable or at or beyond a band's edge. Against 18 measured binding energies HSE06 missed by 0.21 eV on average and by at most 0.74, nearly always binding too strongly. Other functionals' values weren't checked against measurements. Levels in wide-gap oxides and nitrides are probably less sure, since they move with the share of exact exchange. The large cell moved about 95% of r²SCAN's levels and bindings by 0.09 eV or less, though it tends to move a layered host's further. Searching 61 defects again, with three times the random moves, found a lower state in HSE06 for 5 of them, by 0.2 to 0.5 eV, and at 7 of 183 stable charges.", "definitions": "The two parts are nearest neighbours of their kinds of site, and an interstitial lies beside its partner or on an atom beside it. A binding energy is the separate parts' energy less the pair's, so it's positive where they attract. At a fixed charge the parts share it in the cheapest way that their counted states allow, which may leave a hole (h⁺) or an electron (e⁻) to the crystal. At a given Fermi level each has its own stable charge, and electrons come and go at that level. A neutral defect is the lowest of its neutral state and its charged ones with their carriers given to the crystal, at the band's edge or self-trapped. Each charge has the lowest sites, shape and spin that were found for it, so a level may join states on unlike sites. Levels are thermodynamic. Stable charges, structures and unlabelled values are HSE06's. A level at or just beyond an edge is of a localised state, and may lie inside the real gap, above all where HSE06's is too narrow. Another functional's values are for the same charges, from its own valence band, and may lie outside its own gap. They're left out where no such state was obtained in it, or its lowest isn't counted. A state isn't counted if a carrier has over 30% of its weight spread on the far half of the atoms, so shallow, hydrogen-like levels are missing, and such a donor or acceptor shows as charged across the gap. Nor is one in which the host breaks down at an extreme charge, by joining its anions with more holes than the parts bring or by further atoms leaving their sites, though most that have a milder charge's shape do count, as do most pairs with v_O at +2. Such states weren't searched in full. A state's energy is its cell's less the perfect cell's, with its electrons exchanged at the valence band's top and no reservoir for its atoms. Its nearest atoms are in Å from its middle. An atom's moment is the spin in its share of the cell, which can be a neighbour's dangling bond's. A small v is a vacancy.", "notes_with_values_in_HSE06_unless_they_name_another_method": ["Some of these results are doubtful; see the notes after them."], "band_gap_eV": {"HSE06": 3.2, "r2SCAN": 2.35}, "binding_energies": {"at_fixed_charge": [{"reaction": "Mg_Ga(-1) + F_i(+1) → Mg_Ga–F_i(0)", "binding_eV": {"HSE06": 1.23, "r2SCAN": 1.21, "r2SCAN_in_the_large_cell": 1.22}}, {"reaction": "Mg_Ga(-1) + F_i(0) → Mg_Ga–F_i(-1)", "binding_eV": {"HSE06": 0.74, "r2SCAN": 0.74, "r2SCAN_in_the_large_cell": 0.75}}, {"reaction": "Mg_Ga(-1) + F_i(-1) → Mg_Ga–F_i(-2)", "binding_eV": {"HSE06": 0.03, "r2SCAN": 0.03, "r2SCAN_in_the_large_cell": 0.04}}], "by_fermi_level_in_HSE06": [{"fermi_level": "the valence band's top", "reaction": "Mg_Ga(0) + F_i(+1) + e⁻ → Mg_Ga–F_i(0)", "binding_eV": {"HSE06": 1.1}}, {"fermi_level": "mid-gap", "reaction": "Mg_Ga(-1) + F_i(-1) → Mg_Ga–F_i(-2)", "binding_eV": {"HSE06": 0.03}}, {"fermi_level": "the conduction band's bottom", "reaction": "Mg_Ga(-1) + F_i(-1) → Mg_Ga–F_i(-2)", "binding_eV": {"HSE06": 0.03}}], "between_neutral_defects_in_HSE06": {"binding_eV": {"HSE06": 1.89}, "with_their_carriers_in_the_crystal": []}}, "stable_charges_in_HSE06": [0, -1, -2], "charge_transition_levels": [{"transition": "(0/-1)", "above_valence_band_eV": {"HSE06": 1.27, "r2SCAN": 0.52, "r2SCAN_in_the_large_cell": 0.52}, "below_conduction_band_in_HSE06_eV": 1.92}, {"transition": "(-1/-2)", "above_valence_band_eV": {"HSE06": 1.38, "r2SCAN": 0.86, "r2SCAN_in_the_large_cell": 0.85}, "below_conduction_band_in_HSE06_eV": 1.82}], "parts_alone": {"Mg_Ga": {"stable_charges_in_HSE06": [0, -1], "charge_transition_levels": [{"transition": "(0/-1)", "above_valence_band_eV": {"HSE06": 0.13}, "below_conduction_band_in_HSE06_eV": 3.07}]}, "F_i": {"stable_charges_in_HSE06": [1, -1], "charge_transition_levels": [{"transition": "(+1/-1)", "above_valence_band_eV": {"HSE06": 0.73, "r2SCAN": 0.1, "r2SCAN_in_the_large_cell": 0.1}, "below_conduction_band_in_HSE06_eV": 2.47}], "levels_of_metastable_charges_between": [{"transition": "(+1/0)", "above_valence_band_eV": {"HSE06": 0.78, "r2SCAN": 0.05, "r2SCAN_in_the_large_cell": 0.05}, "below_conduction_band_in_HSE06_eV": 2.42}, {"transition": "(0/-1)", "above_valence_band_eV": {"HSE06": 0.67, "r2SCAN": 0.16, "r2SCAN_in_the_large_cell": 0.14}, "below_conduction_band_in_HSE06_eV": 2.52}]}}, "states": [{"method": "HSE06", "charge": 1, "stable_for_fermi_levels_eV": null, "net_spin_μB": 1, "structure": "One F lies between the sites, with 1 N at 1.47 Å and 1 Mg at 1.87 Å. One Mg lies 0.84 Å from a 4-fold site of Ga, with 1 F at 1.87 Å, 4 N at 1.97 to 2.30 Å and 2 Ga at 2.67 Å. Those two atoms are 1.87 Å apart. Its largest moments, in μB, are 0.74 on N.", "energy_eV": {"HSE06": 1055.622}, "of_which_Kumagai_Oba_correction_eV": 0.176}, {"method": "HSE06", "charge": 0, "stable_for_fermi_levels_eV": [0.0, 1.27], "net_spin_μB": 0, "structure": "One F lies 0.98 Å from a 4-fold site of N, with 1 N at 1.45 Å and 1 Mg at 1.86 Å. One Mg lies 0.78 Å from a 4-fold site of Ga, with 1 F at 1.86 Å, 4 N at 1.99 to 2.38 Å and 3 Ga at 2.70 to 2.73 Å. Those two atoms are 1.86 Å apart.", "energy_eV": {"HSE06": 1055.616}, "of_which_Kumagai_Oba_correction_eV": 0, "nearest_atoms": ["F 0.17 -0.08 0.91", "Mg -0.17 0.08 -0.91", "N -0.17 0.08 2.32", "N -1.89 -0.91 -0.87", "N -0.17 2.07 -0.88", "N 1.58 -0.93 -0.93", "Ga 1.55 -0.91 2.63", "N -0.17 0.08 -3.29", "Ga -0.17 2.03 2.56", "Ga -1.85 -0.89 -2.79", "Ga -0.17 2.02 -2.79"], "next_state_found": {"method": "HSE06", "higher_by_eV": {"HSE06": 0.22}, "net_spin_μB": 0, "structure": "One F lies 0.97 Å from a 4-fold site of N, with 1 N at 1.47 Å and 1 Mg at 1.84 Å. One Mg lies 0.66 Å from a 4-fold site of Ga, with 1 F at 1.84 Å and 3 N at 1.97 to 2.01 Å. Those two atoms are 1.84 Å apart."}}, {"method": "HSE06", "charge": -1, "stable_for_fermi_levels_eV": [1.27, 1.38], "net_spin_μB": 1, "structure": "One Mg lies 0.40 Å from a 4-fold site of Ga, with 1 F at 1.84 Å and 3 N at 2.00 to 2.04 Å. One F lies between the sites, with 1 Mg at 1.84 Å, 6 N at 2.18 to 2.74 Å and 4 Ga at 2.23 to 2.44 Å. Those two atoms are 1.84 Å apart. Its largest moments, in μB, are 0.80 on N.", "energy_eV": {"HSE06": 1056.89}, "of_which_Kumagai_Oba_correction_eV": 0.15, "nearest_atoms": ["Mg -0.57 -0.33 -0.64", "F 0.57 0.33 0.64", "N -2.30 -1.32 -0.92", "N -0.69 1.67 -1.04", "N 1.10 -1.43 -1.04", "N -0.71 -0.41 2.23", "Ga 0.91 2.35 -0.24", "Ga 2.50 -0.39 -0.24", "N 2.61 -0.40 1.75", "Ga 1.01 -1.29 2.40", "N 0.96 2.46 1.75", "Ga -0.62 1.53 2.40"], "next_state_found": {"method": "HSE06", "higher_by_eV": {"HSE06": 0.15}, "net_spin_μB": 1, "structure": "One Mg lies on a 4-fold site of Ga, with 1 F at 1.82 Å and 3 N at 1.99 to 2.07 Å. One F lies between the sites, with 1 Mg at 1.82 Å, 2 Ga at 1.94 to 2.15 Å and 5 N at 2.26 to 2.46 Å. Those two atoms are 1.82 Å apart. Its largest moments, in μB, are 0.82 on N."}}, {"method": "HSE06", "charge": -2, "stable_for_fermi_levels_eV": [1.38, 3.2], "net_spin_μB": 0, "structure": "One Mg lies on a 4-fold site of Ga, with 1 F at 1.88 Å and 4 N at 2.06 to 2.15 Å. One F lies between the sites, with 1 Mg at 1.88 Å, 4 Ga at 1.98 to 2.57 Å and 6 N at 2.34 to 2.45 Å. Those two atoms are 1.88 Å apart.", "energy_eV": {"HSE06": 1058.271}, "of_which_Kumagai_Oba_correction_eV": 0.633, "nearest_atoms": ["Mg -0.75 -0.43 -0.37", "F 0.75 0.43 0.37", "Ga 0.79 2.27 -0.37", "Ga 2.36 -0.46 -0.37", "N -2.44 -1.40 -1.03", "N -0.85 1.55 -1.11", "N 0.91 -1.51 -1.12", "N -0.88 -0.50 1.78", "N 2.48 -0.50 1.65", "N 0.80 2.40 1.65", "N 2.46 1.42 -1.07", "Ga 0.79 -1.35 2.22", "Ga -0.78 1.36 2.22", "Ga 2.38 1.37 2.20"], "next_state_found": {"method": "HSE06", "higher_by_eV": {"HSE06": 0.3}, "net_spin_μB": 0, "structure": "One Mg lies on a 4-fold site of Ga, with 4 N at 2.06 to 2.08 Å and 1 F at 2.40 Å. One F lies between the sites, with 5 Ga at 1.98 to 2.55 Å, 6 N at 2.30 to 2.47 Å and 1 Mg at 2.40 Å. Those two atoms are 2.40 Å apart."}}], "search": {"charges_tried": [-4, -3, -2, -1, 0, 1, 2, 3, 4], "r2SCAN_relaxations_in_the_small_cell": 494, "r2SCAN_relaxations_in_the_main_cell": 38, "HSE06_relaxations": 27}, "host_crystal": {"lattice": "relaxed in r²SCAN", "primitive_cell_Å": ["3.1830 0.0000 0.0000", "-1.5915 2.7566 0.0000", "0.0000 0.0000 5.1833"], "atoms_Å": ["Ga 0.0000 1.8377 0.0001", "Ga 1.5915 0.9189 2.5917", "N 0.0000 1.8377 1.9530", "N 1.5915 0.9189 4.5447"], "static_permittivity_in_r2SCAN_xx_yy_zz": [9.6, 9.6, 10.6], "supercells": {"small": {"atoms": 72, "nearest_image_Å": 9.9}, "main": {"atoms": 156, "nearest_image_Å": 12.6, "matrix": [[3, -1, 1], [-2, -3, 2], [1, -2, -2]], "k_point": [0.23, 0.27, 0.25]}, "large": {"atoms": 312, "nearest_image_Å": 16.4}}}, "notes_on_the_results": {"notes_with_values_in_HSE06_unless_they_name_another_method": ["In r²SCAN, at some Fermi levels, the atoms of Mg_Ga–F_i are lower as another defect of charge +2, which isn't counted. There: One F lies on a 4-fold site of N, with 1 Mg at 2.02 Å, 3 Ga at 2.20 to 2.22 Å and 1 N at 2.66 Å. One Mg lies 0.42 Å from a 4-fold site of Ga, with 3 N at 1.96 to 2.04 Å and 1 F at 2.02 Å. One N lies 0.81 Å from a 4-fold site of N, with 1 N at 1.26 Å, 1 Ga at 1.92 Å and 1 Mg at 2.04 Å. Of the host's other atoms, these have drawn apart: Ga–N from 1.95 to 2.68 Å.", "In r²SCAN, at some Fermi levels, the atoms of F_i are lower as another defect of charge +2, which isn't counted. There: One N lies between the sites, with 1 N at 1.38 Å and 2 Ga at 1.82 to 2.11 Å. One F lies 0.53 Å from a 4-fold site of N, with 4 Ga at 2.00 to 2.55 Å and 1 N at 2.40 Å. Those two atoms are 2.40 Å apart. Of the host's other atoms, these have drawn apart: N–Ga from 1.95 to 2.65 Å. Its largest moments, in μB, are 0.63 on N and 0.22 on N."]}, "run_times": ["search of many r²SCAN relaxations, four at a time, in the small cell, 13 runs (72 to 73 atoms): 505 to 1,631 s each on 16 vCPUs (AMD EPYC, Intel Xeon).", "r²SCAN relaxation, in the main cell, 39 runs: 49 to 392 s each on 8 vCPUs (AMD EPYC, Intel Xeon).", "HSE06 band edges, in the primitive cell (4 atoms): 11 s on 32 vCPUs (AMD EPYC).", "r²SCAN band edges, in the primitive cell, 2 runs (4 atoms): 6 to 9 s each on 32 vCPUs (AMD EPYC).", "HSE06 relaxation, in the main cell, 28 runs: 6 to 26 s each on one H100.", "r²SCAN relaxation, in the large cell: 58 s on 32 vCPUs (AMD EPYC).", "r²SCAN relaxation, in the large cell, 3 runs: 6 to 11 s each on one H100."]}